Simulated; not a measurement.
{"formula": "Sr6NiPd", "space_group": "P-31c", "property": "plasma frequency and Fermi velocity", "method": {"name": "r²SCAN", "program": "The DFT code and BoltzTraP2 26.3.1", "known_error": "In our tests on 28 metals, its plasma frequencies missed the measured ones by 13% in the median and were mostly too high, most of all in the magnets Fe and FeSn, at 1.7 and 2.6 times the measured."}, "notes": ["BoltzTraP2 interpolated the bands from 767 irreducible k-points. The sums over the Fermi surface are at 300 K, without spin–orbit coupling. The plasma frequency is Drude's, unscreened. All electrons are taken to have one mean free path λ, which isn't calculated. Correlations that make electrons heavier are left out.", "These are the figures of the magnetic order that is given, and can change much with that order."], "caution": "The crystal's structure or ground state is in some doubt; see the notes after the results.", "structure": {"cell": {"a": 7.391, "c": 14.328}, "sites": [["Sr", "12i", 0.0089, 0.3301, 0.123], ["Ni", "2b", 0, 0, 0], ["Pd", "2c", "1/3", "2/3", 0.25]], "relaxed_in": "r²SCAN", "starting_structure": "a calculated one from the Alexandria database"}, "values": {"plasma_frequency_eV": 1.59, "rms_fermi_velocity_1e5_m_per_s": 2.62, "resistivity_times_mean_free_path_1e-16_ohm_m2": 55.1, "lowest_plasma_frequency_eV": 1.46, "highest_plasma_frequency_eV": 1.81, "resistivity_times_mean_free_path_along_best_axis_1e-16_ohm_m2": 43.7, "resistivity_times_mean_free_path_along_worst_axis_1e-16_ohm_m2": 63.2, "spin_polarisation_of_current_percent": 7}, "ground_state": {"method": "r²SCAN", "program": "dft", "energy_above_hull_meV_per_atom": 47, "magnetic_order": "ferromagnetic", "kind_of_order_is_decided_in_this_method": false}, "notes_on_the_results": {"notes": ["The plasma frequency is 1.46 eV in the ab plane and 1.81 along c, with a root mean square of 1.59.", "The resistivity times λ is 63.2 × 10⁻¹⁶ Ω m² in the ab plane and 43.7 along c, with a harmonic mean of 55.1.", "The mean plasma frequency is 1.16 eV for the majority spin and 1.08 eV for the minority spin, which add in squares. In these sums the two spins have 0.37 and 0.22 states per eV and atom, with root-mean-square velocities of 2.42 and 2.92 × 10⁵ m/s. With one relaxation time, the current's spin polarisation is 7%, in favour of the majority spin.", "The remaining notes are on the crystal's structure and ground state.", "The magnetic order is undecided, since the lowest states are too close to rank with confidence. DFT often gives a metal weak moments that the real one lacks, so this one's may not be real."]}, "run_times": {"this_property": ["r²SCAN single point with band energies, 10 runs (16 atoms, 196 k-points, spin-polarised): from 91 s (bands at 50 k-points) to 4.3 min (bands at 320 k-points) on 16 vCPUs (AMD EPYC), summing to 28 min.", "BoltzTraP2, band interpolation and Boltzmann transport, 5 runs (16 atoms): from 4 s (20 bands, 50 irreducible k-points) to 10 s (21 bands, 767 irreducible k-points) on 4 vCPUs (Intel Xeon), summing to 27 s.", "Together these used 7.6 vCPU-hours."]}}